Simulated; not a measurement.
{"formula": "Li2Ti2Pt2GaAl", "space_group": "P-4m2", "property": "band gap", "method": {"name": "HSE06, without phonons or spin–orbit coupling, but for the values that name the coupling", "program": "dft", "known_error": "In our tests on nine compounds of Pd, Pt or Ir without moments, none an oxide, fluoride or chloride, HSE06 missed the measured gap by 0.3 eV on average, either way."}, "notes": ["HSE06's band edges were sought on its k-mesh, at points where the ground state's bands lie at or near their edges, and where its own levels pointed to a narrower gap. So a place that symmetry doesn't fix is usually taken from those bands, and is only rough.", "The change that spin–orbit coupling makes to the gap is from HSE06 made self-consistent with it.", "Coordinates of k are in the reciprocal axes of the conventional cell."], "structure": {"cell": {"a": 4.314, "c": 6.106}, "sites": [["Li", "2g", 0, 0.5, 0.246], ["Ti", "1a", 0, 0, 0], ["Ti", "1c", 0.5, 0.5, 0.5], ["Pt", "2g", 0, 0.5, 0.7458], ["Ga", "1b", 0.5, 0.5, 0], ["Al", "1d", 0, 0, 0.5]], "relaxed_in": "r²SCAN", "starting_structure": "a calculated one from the Open Quantum Materials Database"}, "values": {"band_gap_eV": 1.68, "gap_type": "indirect", "valence_top_at": "R", "conduction_bottom_at": "M", "least_direct_gap_eV": 1.91, "least_direct_gap_at": "near k = (0.35, 0, 0)", "band_gap_with_spin_orbit_eV": 1.64, "least_direct_gap_with_spin_orbit_eV": 1.83}, "ground_state": {"method": "r²SCAN", "program": "dft", "energy_above_hull_meV_per_atom": 0, "band_gap_eV": 1.16, "band_gap_with_spin_orbit_eV": 1.13, "magnetic_order": "none"}, "run_times": {"this_property": ["HSE06 single point with band energies, 2 runs (8 atoms): 11 s (32 k-points, bands at 1 k-point) and 30 s (245 k-points, bands at 8 k-points) on 16 vCPUs (Intel Xeon).", "HSE06+SOC single point with band energies (8 atoms, 32 k-points, bands at 1 k-point): 49 s on 16 vCPUs (Intel Xeon).", "Together these used 24 vCPU-minutes."]}}